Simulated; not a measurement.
{"formula": "WSe2", "space_group": "P-6m2", "property": "infrared spectrum", "method": {"name": "r²SCAN+rVV10, from the harmonic vibrations at Γ and the Born charges, with the response to a field in r²SCAN", "program": "dft", "known_error": "In our tests of r²SCAN on 200 measured infrared and Raman lines of 41 crystals, half of the frequencies were within 1.6% and nine in ten within 7%, soft ones worst, but no intensity was compared with a measurement."}, "notes": ["By symmetry, the optical modes are 4A1′ + 4E″, seen in Raman spectra alone; 4A2″, seen in infrared spectra alone; and 4E′, seen in both Raman and infrared spectra.", "Only a few kinds of bond are examined in naming a mode's motion, so it may also stretch others.", "The lines are at their harmonic, transverse frequencies. Stability away from Γ wasn't calculated. Intensities are areas, averaged over directions and for a mole of the formula as it's written. A relative one has the largest as 100, and is null where symmetry forbids the line. Brackets give the direction of the field that is absorbed. Only the main shares of the kinetic energy are given.", "The values leave out spin–orbit coupling.", "The remaining notes are on the crystal's structure and ground state.", "The gap in r²SCAN+rVV10 is typically 20 to 30% too narrow, by our tests."], "caution": "Some of these results are doubtful; see the notes after them.", "structure": {"cell": {"a": 3.299, "c": 20.329}, "sites": [["W", "1a", 0, 0, 0], ["W", "2h", "1/3", "2/3", 0.3234], ["Se", "2g", 0, 0, 0.2415], ["Se", "2g", 0, 0, 0.4053], ["Se", "2h", "1/3", "2/3", 0.0819]], "relaxed_in": "r²SCAN+rVV10", "starting_structure": "a calculated one from the Alexandria database"}, "values": {"infrared_active_lines": 8, "strongest_line_cm-1": 248, "its_intensity_km_per_mol": 18.9, "total_intensity_km_per_mol": 28.9, "highest_polar_longitudinal_frequency_cm-1": 310, "lines": [{"frequency_cm-1": 4, "symmetry": "E″", "relative_intensity": null, "raman_active": true, "kinetic_energy": "W 54%, Se 46%"}, {"frequency_cm-1": 19, "symmetry": "E′ (⊥ c)", "relative_intensity": 0, "raman_active": true, "kinetic_energy": "W 54%, Se 46%"}, {"frequency_cm-1": 29, "symmetry": "A1′", "relative_intensity": null, "raman_active": true, "kinetic_energy": "W 54%, Se 46%"}, {"frequency_cm-1": 32, "symmetry": "A2″ (∥ c)", "relative_intensity": 0, "raman_active": false, "kinetic_energy": "W 55%, Se 45%"}, {"frequency_cm-1": 174, "symmetry": "E″", "relative_intensity": null, "raman_active": true, "kinetic_energy": "Se 100%"}, {"frequency_cm-1": 175, "symmetry": "E′ (⊥ c)", "relative_intensity": 0, "raman_active": true, "kinetic_energy": "Se 100%"}, {"frequency_cm-1": 176, "symmetry": "E″", "relative_intensity": null, "raman_active": true, "kinetic_energy": "Se 100%"}, {"frequency_cm-1": 248, "symmetry": "E′ (⊥ c)", "relative_intensity": 38, "raman_active": true, "kinetic_energy": "Se 54%, W 46%", "motion": "stretches W–Se"}, {"frequency_cm-1": 248, "symmetry": "E″", "relative_intensity": null, "raman_active": true, "kinetic_energy": "Se 54%, W 46%", "motion": "stretches W–Se"}, {"frequency_cm-1": 248, "symmetry": "E′ (⊥ c)", "relative_intensity": 100, "raman_active": true, "kinetic_energy": "Se 54%, W 46%", "motion": "stretches W–Se"}, {"frequency_cm-1": 252, "symmetry": "A1′", "relative_intensity": null, "raman_active": true, "kinetic_energy": "Se 100%", "motion": "stretches W–Se"}, {"frequency_cm-1": 252, "symmetry": "A2″ (∥ c)", "relative_intensity": 0, "raman_active": false, "kinetic_energy": "Se 100%", "motion": "stretches W–Se"}, {"frequency_cm-1": 254, "symmetry": "A1′", "relative_intensity": null, "raman_active": true, "kinetic_energy": "Se 100%", "motion": "stretches W–Se"}, {"frequency_cm-1": 308, "symmetry": "A2″ (∥ c)", "relative_intensity": 14, "raman_active": false, "kinetic_energy": "Se 54%, W 46%", "motion": "stretches W–Se"}, {"frequency_cm-1": 310, "symmetry": "A1′", "relative_intensity": null, "raman_active": true, "kinetic_energy": "Se 54%, W 46%", "motion": "stretches W–Se"}, {"frequency_cm-1": 310, "symmetry": "A2″ (∥ c)", "relative_intensity": 0, "raman_active": false, "kinetic_energy": "Se 55%, W 45%", "motion": "stretches W–Se"}]}, "ground_state": {"method": "r²SCAN+rVV10", "program": "dft", "energy_above_hull_meV_per_atom": 9, "magnetic_order": "none"}, "notes_on_the_results": {"notes": ["The Born charges, as means over directions and each element's atoms, are −0.87 for W and 0.44 for Se. A line's dipole needn't follow from the mean Born charges, since their principal values run from −1.08 to −0.48 for W.", "The lowest vibration at Γ, at 4 cm⁻¹, is too near zero to tell whether the crystal would distort.", "In this method a strain lowers the structure's energy, so it is mechanically unstable, and these values are for it undistorted.", "The remaining notes are on the crystal's structure and ground state.", "The crystal lies 9 meV per atom above another structure of this formula, a measured one (COD 9012193) in space group P6_3/mmc."]}, "run_times": {"this_property": ["r²SCAN+rVV10 finite-difference Γ-point phonons with their ground state (9 atoms, 128 k-points): 44 s on 16 vCPUs (AMD EPYC).", "r²SCAN DFPT permittivity and Born charges with their ground state (9 atoms, 128 k-points, 242-point k-mesh for the density and further k-points of its own for the field's response): 48 s on 16 vCPUs (AMD EPYC).", "Together these used 25 vCPU-minutes."]}}